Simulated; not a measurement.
{"formula": "Ba3ZnSb2O9", "space_group": "P-3m1", "property": "Bader charges", "method": {"name": "r²SCAN, with Bader's analysis of the density", "program": "our DFT code", "known_error": "In our tests on over 100 crystals, our DFT code's and VASP's mean charges of an element differed by 0.01 e in the median, and by about 0.3 e at most, in perchlorates, where our DFT code's match a calculation with all the electrons."}, "notes": ["A Bader charge is not an oxidation state: in a salt it's usually smaller, and in an alloy it also counts how the atoms share the space.", "Our own script averages the atoms' charges, and gives any maximum of the density on a bond between two like atoms of a non-metal or metalloid to those atoms.", "The values leave out spin–orbit coupling.", "The remaining notes are on the crystal's structure and ground state.", "The gap of an oxide of Zn, Cd, In or tetravalent Sn in r²SCAN is often half the real one."], "values": {"mean_charges_e": {"Ba": 1.59, "Zn": 1.43, "Sb": 3.0, "O": -1.36}, "mean_basin_volumes_Å3": {"Ba": 21.3, "Zn": 8.7, "Sb": 8.9, "O": 12.8}}, "structure": {"cell": {"a": 5.778, "c": 7.109}, "sites": [["Ba", "1a", 0, 0, 0], ["Ba", "2d", "1/3", "2/3", 0.3443], ["Zn", "1b", 0, 0, 0.5], ["Sb", "2d", "1/3", "2/3", 0.828], ["O", "3e", 0.5, 0, 0], ["O", "6i", 0.1707, 0.8293, 0.6772]], "relaxed_in": "r²SCAN", "starting_structure": "a calculated one from the Open Quantum Materials Database"}, "ground_state": {"method": "r²SCAN", "program": "our DFT code", "energy_above_hull_meV_per_atom": 0, "magnetic_order": "none"}, "run_times": {"this_property": ["Our DFT code, r²SCAN single point with Bader charges (15 atoms, 243 k-points): 24 s on 4 vCPUs (AMD EPYC)."]}}